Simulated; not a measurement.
{"formula": "TiVO4", "space_group": "P2_1/c", "property": "effective masses", "method": {"name": "r²SCAN+U without spin–orbit coupling or phonons, as the bare bands' conductivity masses, averaged over each edge's carriers at 300 K", "program": "The DFT code and BoltzTraP2 26.3.1"}, "notes": ["A carrier's mass is the harmonic mean over directions.", "The distance to the next band is the least at one k-point, among the states within 0.1 eV of the edge.", "A density-of-states mass is that of one band with both spins which would hold as many carriers.", "The moments are held in their order, which a real crystal may have lost at 300 K. Another order, even of nearly the same energy, can halve or double a heavy mass.", "These masses can depend strongly on the U, and with the same U two codes differed by a quarter in one of our tests. Real carriers in such a crystal may hop as small polarons, which are left out.", "Coordinates of k are in the reciprocal axes of the conventional cell.", "The remaining notes are on the crystal's structure and ground state.", "A real form can lie above another if it is made at high pressure or temperature. DFT can also misrank two forms, as r²SCAN puts rutile above anatase, and hcp Co above bcc.", "r²SCAN+U can choose the wrong magnetic order, or give one to a crystal that really has none.", "A U can give moments to a compound with one d electron that really has none, as it does the metal SrVO₃, and VO₂, whose ions really pair."], "caution": "Some of these results are doubtful; see the notes after them.", "values": {"electron_mass_mₑ": 4.0, "electron_masses_by_direction_mₑ": {"along b": 2.1, "at 10° from c": 4.8, "at 10° from the normal to the bc plane": 17}, "electron_density_of_states_mass_mₑ": 3.9, "effective_density_of_conduction_states_at_300_K_per_cm3": 2e+20, "conduction_bottom_at": "Γ", "distance_to_the_next_conduction_band_of_its_spin_eV": 0.0, "distance_to_the_conduction_bottom_of_the_other_spin_eV": 0.8, "hole_mass_mₑ": 9.9, "hole_masses_by_direction_mₑ": {"at 20° from the normal to the ab plane": 4.8, "along b": 19, "at 20° from a": 23}, "hole_density_of_states_mass_mₑ": 8.4, "effective_density_of_valence_states_at_300_K_per_cm3": 6.1e+20, "valence_top_at": "zone-boundary point k = (0.5, 0, 0)", "distance_to_the_next_valence_band_of_its_spin_eV": 0.0, "distance_to_the_valence_top_of_the_other_spin_eV": 1.23}, "structure": {"cell": {"a": 7.34, "b": 4.629, "c": 9.663, "beta": 128.86}, "sites": [["Ti", "4e", 0.1049, 0.0247, 0.1867], ["V", "4e", 0.3663, 0.0047, 0.5799], ["O", "4e", 0.1174, 0.7148, 0.8574], ["O", "4e", 0.1279, 0.2199, 0.0196], ["O", "4e", 0.3734, 0.1877, 0.3962], ["O", "4e", 0.3794, 0.749, 0.7222]], "relaxed_in": "r²SCAN+U (U = 1.4 eV on Ti and 1 eV on V)", "starting_structure": "a calculated one from the Alexandria database"}, "ground_state": {"method": "r²SCAN+U", "program": "dft", "energy_above_hull_meV_per_atom": 55, "magnetic_order": "ferromagnetic"}, "notes_on_the_results": {"notes": ["HSE06 puts the conduction bottom near k = (0, 0, 0.33), so the electrons' masses may differ from these.", "The gap of these bands, 0.84 eV, is well under HSE06's, 2.37, but HSE06 can overstate the gaps of such compounds, so either may be the nearer.", "The remaining notes are on the crystal's structure and ground state.", "Another structure of this formula, one from Alexandria in space group C2/m, lies 49 meV per atom below the crystal."], "on_the_method": {"known_error": "We have no test on magnets or on bands as narrow as its electrons' and holes', whose masses depend strongly on the functional and the U, and whose real carriers often hop as small polarons."}}, "run_times": {"this_property": ["r²SCAN+U single point with band energies, 5 runs (24 atoms, 160 k-points, spin-polarised): from 36 s (bands at 66 k-points) to 82 s (bands at 320 k-points) on 16 vCPUs (Intel Xeon), summing to 5.0 min.", "BoltzTraP2, band interpolation and Boltzmann transport (24 atoms, 8 bands, 434 irreducible k-points): 5 s on 4 vCPUs (AMD EPYC).", "Together these used 81 vCPU-minutes."]}}